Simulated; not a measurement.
{"formula": "MnRuIr6", "space_group": "P-6m2", "property": "orbital make-up of the electronic states", "method": {"name": "r²SCAN, with Löwdin's projections of the states", "program": "our DFT code", "known_error": "In our tests on 61 crystals, our DFT code and VASP agreed within 0.05 eV on a centre and 1 point on a share nine times in ten, but another choice of orbitals often changes a share by 10 to 60% of itself, and typically moves a centre by 0.1 eV, or by 0.3 for an early metal's d and 0.7 for a metal's p."}, "notes": ["Our DFT code projects the states on free atoms' orbitals, made orthogonal by Löwdin's method, and our own script averages over energy, so counts and shares are approximate.", "A shell's centre is the mean energy of the middle 80% of its filled states, over all its element's atoms, and its marks are the means around their 10% and 90% points. Its count includes its share of the bonds, so a formally empty shell has one too.", "Energies are from the Fermi level, and states are counted down to −12 eV. A shell may have gaps between its marks, so its centre is a mean and needn't be a level. Weight in a distant band can pull a mark far out, and the centre too.", "Densities of states are of both spins, and are converged to about 5%, except beside narrow peaks and in dips. Those at the Fermi level are averaged over about 0.1 eV, so beside a steep edge they take in its tail.", "The rest of the states lies in shells that aren't named, such as most elements' outer s, or in no orbital, as between the atoms. Most metals' empty p shells aren't projected on, so their neighbours' counts and shares take in part of that weight.", "These states are calculated without spin–orbit coupling, which would split Ir 5d.", "The remaining notes are on the crystal's structure and ground state.", "r²SCAN can give a metal moments that are too large, or that the real one lacks, and can choose the wrong order."], "caution": "The crystal's structure or ground state is in some doubt; see the notes after the results.", "structure": {"cell": {"a": 5.45, "c": 4.354}, "sites": [["Mn", "1a", 0, 0, 0], ["Ru", "1d", "1/3", "2/3", 0.5], ["Ir", "3j", 0.4979, 0.5021, 0], ["Ir", "3k", 0.8332, 0.1668, 0.5]], "relaxed_in": "r²SCAN", "starting_structure": "a calculated one from the Open Quantum Materials Database"}, "values": {"filled_shells": {"Mn 3d": {"electrons_per_atom": 5.6, "centre_eV": -2.91, "lower_mark_eV": -5.6, "upper_mark_eV": -0.8}, "Ru 4d": {"electrons_per_atom": 7.2, "centre_eV": -3.66, "lower_mark_eV": -6.8, "upper_mark_eV": -0.9}, "Ir 5d": {"electrons_per_atom": 7.9, "centre_eV": -3.91, "lower_mark_eV": -6.7, "upper_mark_eV": -1.0}}, "states_at_the_fermi_level_per_eV_per_atom": 0.84, "mean_states_per_eV_per_atom_in_ranges_from_the_fermi_level": {"−1.5 to 0 eV": 0.88, "−0.3 to 0 eV": 0.79, "0 to 0.3 eV": 0.94, "0 to 1.5 eV": 1.01}, "shares_at_the_fermi_level_percent": {"Ir 5d": 72, "Ru 4d": 15, "Mn 3d": 7, "the rest": 6}, "states_at_the_fermi_level_per_eV_per_atom_of_its_element": {"Mn 3d": 0.46, "Ru 4d": 1.03, "Ir 5d": 0.8}}, "ground_state": {"method": "r²SCAN", "program": "our DFT code", "energy_above_hull_meV_per_atom": 19, "magnetic_order": "antiferromagnetic"}, "notes_on_the_results": {"notes": ["Within 1.5 eV of the Fermi level the density of states, per eV and atom and averaged over about 0.1 eV, is highest (1.31) at +1.00 eV. Within 1.5 eV of the Fermi level it is lowest (0.44) at the upper end of that range.", "The remaining notes are on the crystal's structure and ground state.", "A non-collinear magnetic order, of which none was calculated, is likely to be lower."]}, "run_times": {"this_property": ["Our DFT code, r²SCAN single point with density of states (16 atoms, 224 k-points, 1,260-point k-mesh for the density of states, spin-polarised): 1.7 min on 16 vCPUs (AMD EPYC)."]}}